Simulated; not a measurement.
{"formula": "TiRh2Cu", "space_group": "P4/mmm", "property": "orbital make-up of the electronic states", "method": {"name": "r²SCAN, with Löwdin's projections of the states", "program": "our DFT code", "known_error": "In our tests on 61 crystals, our DFT code and VASP agreed within 0.05 eV on a centre and 1 point on a share nine times in ten, but another choice of orbitals often changes a share by 10 to 60% of itself, and typically moves a centre by 0.1 eV, or by 0.3 for an early metal's d and 0.7 for a metal's p."}, "notes": ["Our DFT code projects the states on free atoms' orbitals, made orthogonal by Löwdin's method, and our own script averages over energy, so counts and shares are approximate.", "A shell's centre is the mean energy of the middle 80% of its filled states, over all its element's atoms, and its marks are the means around their 10% and 90% points. Its count includes its share of the bonds, so a formally empty shell has one too.", "Energies are from the Fermi level, and states are counted down to −12 eV, or −17 for Ti 3d. A shell may have gaps between its marks, so its centre is a mean and needn't be a level. Weight in a distant band can pull a mark far out, and the centre too.", "Densities of states are of both spins, and are converged to about 5%, except beside narrow peaks and in dips. Those at the Fermi level are averaged over about 0.1 eV, so beside a steep edge they take in its tail.", "The rest of the states lies in shells that aren't named, such as most elements' outer s, or in no orbital, as between the atoms. Most metals' empty p shells aren't projected on, so their neighbours' counts and shares take in part of that weight."], "values": {"filled_shells": {"Ti 3d": {"electrons_per_atom": 2.8, "centre_eV": -2.54, "lower_mark_eV": -4.7, "upper_mark_eV": -0.5}, "Rh 4d": {"electrons_per_atom": 8.4, "centre_eV": -2.61, "lower_mark_eV": -4.6, "upper_mark_eV": -0.6}, "Cu 3d": {"electrons_per_atom": 9.7, "centre_eV": -2.81, "lower_mark_eV": -4.2, "upper_mark_eV": -1.3}}, "states_at_the_fermi_level_per_eV_per_atom": 0.96, "mean_states_per_eV_per_atom_in_ranges_from_the_fermi_level": {"−1.5 to 0 eV": 1.16, "−0.3 to 0 eV": 1.32, "0 to 0.3 eV": 0.49, "0 to 1.5 eV": 0.41}, "shares_at_the_fermi_level_percent": {"Rh 4d": 64, "Cu 3d": 15, "Ti 3d": 11, "the rest": 10}, "states_at_the_fermi_level_per_eV_per_atom_of_its_element": {"Ti 3d": 0.43, "Rh 4d": 1.22, "Cu 3d": 0.58}}, "structure": {"cell": {"a": 3.922, "c": 3.492}, "sites": [["Ti", "1a", 0, 0, 0], ["Rh", "2e", 0, 0.5, 0.5], ["Cu", "1c", 0.5, 0.5, 0]], "relaxed_in": "r²SCAN", "starting_structure": "a calculated one from the Alexandria database"}, "ground_state": {"method": "r²SCAN", "program": "our DFT code", "energy_above_hull_meV_per_atom": 10, "magnetic_order": "none"}, "notes_on_the_results": {"notes": ["Within 1.5 eV of the Fermi level the density of states, per eV and atom and averaged over about 0.1 eV, is highest (1.52) at the lower end of that range. Within 1.5 eV of the Fermi level it is lowest (0.14) at +0.65 eV."]}, "run_times": {"this_property": ["Our DFT code, r²SCAN single point with density of states (4 atoms, 810 k-points, 5,491-point k-mesh for the density of states): 21 s on 4 vCPUs (AMD EPYC)."]}}